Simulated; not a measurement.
{"step": "TiCpCl3* + SiCl3* → TiCpCl2* + SiCl4*", "abbreviations": {"Cp": "cyclopentadienyl, C5H5"}, "face": "C54-TiSi₂(131)", "about": "Part of a network of reactions for the thermal atomic layer deposition of TiSi2 on itself. The slab was cut from the crystal at rev-vdW-DF2's lattice (a = 4.805, b = 8.267, c = 8.541 Å), and is 7.5 Å thick, with its lowest 50% of atoms held and Si and Ti outermost. In rev-vdW-DF2 its surface energy is 10% above that of the lowest face that was tried, (111), at chemical potentials midway between those of the film's equilibria with its two neighbouring solids. In rev-vdW-DF2's tests of this slab with Cl, CO and an adatom, a finer k-mesh than the energies' moved an energy of adsorption by up to 0.01 eV (0.8%), a wider cell (where the site was the same) by 0.008 eV (0.5%), and more held layers by 0.01 eV (0.7%), where the percentages are of those energies' mean size. By rev-vdW-DF2's static energies this ending would take up more Si even at the film's Si-poor limit, so a lone fragment here binds to a face that would probably be partly covered. The film is taken to be this form of the crystal, though it may grow in another, or be amorphous.", "method": "Plane-wave PAW DFT in our DFT code. rev-vdW-DF2 made the structures and vibrations, from starts that learned potentials proposed, and r²SCAN+rVV10, optB88-vdW and RPBE are single points on those structures. optB88-vdW is close kin to rev-vdW-DF2, so their agreement shows little, and RPBE has no dispersion, so it binds large fragments too weakly. A star marks what is adsorbed. Each fragment is alone in its cell on a clean face, where a film that grows is crowded and rough. Energies are electronic, with no zero-point energy unless they say so. The slab is Ti40Si80, with its lowest 60 atoms held, in a cell of 1.84 nm² by 25 Å, with a dipole correction. Its k-mesh is 2×2 shifted for structures and 3×3 for energies, which are extrapolated from a Gaussian smearing of 0.2 eV. Each energy had a search for lower electronic states. rev-vdW-DF2's also tested for a magnet, and the other methods have spin only where it found one. Wavenumbers are with the slab held still, so by the reduced mass the stretch of a bond to one of its atoms is too low, by up to about half where that atom is much the lighter. Reactants and products are each at their lowest found, and apart, from runs that aren't among those timed here. For a metal complex that any cycle doses, a whole silane, H2, O2, O3 and N2O, that is only among the forms in which it lands from the gas. Atoms count as bonded within 1.22 times the sum of their covalent radii plus 0.1 Å, and hollows of different stacking aren't told apart.", "search": "The learned potential PET-MAD began 18 scans and 40 guesses with the bonds half made, and refined the lowest, which it also tried at 24 other places. Another learned potential climbed from 32 copies of the lowest tops. DFT tried 1 of the lowest paths, and a lower one may exist. Moves between sites and conformers are taken to be faster than the step. One calculator jumped between all these structures, which is the likely cause of any warning on its trajectory's energy.", "known_errors": ["Against 15 barriers of small molecules on Ru, Rh, Ir and NiAl, derived from measurements (three are those of functionals that match molecular beams, one of them RPBE), the mean absolute error was 0.41 eV (46% of the mean size) in rev-vdW-DF2, 0.50 (55%) in r²SCAN+rVV10, 0.35 (39%) in optB88-vdW and 0.16 (18%) in RPBE. On average rev-vdW-DF2 put the 7 from the gas 0.56 eV (77%) too low, the 5 splittings on the surface 0.29 eV (31%) too low and the 3 recombinations 0.28 eV (22%) too high. In rev-vdW-DF2, 29 differences between them of over 0.2 eV (0.87 on average) were 58% off, and 86% had the right sign. So rev-vdW-DF2 missed our pass mark (0.2 eV and 25%, with differences under 50% off and 85% right in sign). RPBE met it. Trends between faces are barely tested. No measured case had a halogen, a precursor or a large ligand, or was on Mo or a silicide.", "In all 26 whole reactions that were checked against tabulated enthalpies (of metal halides, carbonyls and RuO₄), all four methods put the way from the gaseous precursor to the film too far uphill, by a mean 1.6 to 1.9 eV a molecule (47% to 57% of the mean size). Their spread doesn't show this error, and how it's shared among the steps is unknown.", "A random 162 steps were searched again on PET-MAD alone, about three times as hard and from another seed. In rev-vdW-DF2 its top was over 0.1 eV lower (about 14% of a typical barrier) in 24, and that much higher in 11. Only 10 of the lower ones were converged saddles that lead to the products, and those were at most 0.5 eV lower.", "As a test of the program alone, VASP made r²SCAN+rVV10 single points on the same structures for 1099 steps of smaller fragments without spin. Its barriers differed from our DFT code's by a mean 0.004 eV (0.6% of their mean size), and by at most 0.03."], "outcome": "On the lowest proposed path DFT couldn't converge this step's saddle, so the barrier is only an estimate, which may be too high or too low. The top is no stationary point: DFT relaxed it with its reacting coordinates held where PET-MAD's path was highest, and with springs on any other bond within the adsorbate that was about to part. ", "reaction_energy_eV": {"rev-vdW-DF2": 1.05, "r²SCAN+rVV10": 0.84, "optB88-vdW": 0.98, "RPBE": 0.46, "range": "0.59 eV, 71% of their mean size (0.21 eV without RPBE)", "signs": "agree"}, "in_rev-vdW-DF2": {"apart": {"TiCpCl3*": "Ti to 2 Si and 2 Ti; Cl to 1 Ti (×3)", "SiCl3*": "Cl to 1 Ti (×2); Si to 1 Si and 2 Ti", "TiCpCl2*": "Ti to 3 Si and 2 Ti; Cl to 1 Ti (×2)", "SiCl4*": "Cl to 1 Ti (×2)"}, "at_the_top": {"bonds_to_the_slab_Å": {"Ti1–Si(s)": [2.55, 2.81], "Ti1–Ti(s)": [3.21, 3.41], "Cl12–Ti(s)": [2.36], "Cl13–Ti(s)": [2.39], "Cl14–Si(s)": [2.52], "Cl14–Ti(s)": [2.72], "Cl15–Ti(s)": [2.39], "Si16–Si(s)": [2.35], "Cl18–Ti(s)": [2.87]}, "own_bonds_Å": {"Ti1–C2": 2.39, "Ti1–C4": 2.41, "C2–C4": 1.42, "Ti1–C6": 2.41, "C4–C6": 1.41, "Ti1–C8": 2.38, "C6–C8": 1.42, "Ti1–C10": 2.38, "C2–C10": 1.42, "C8–C10": 1.42, "Ti1–Cl12": 2.4, "Ti1–Cl13": 2.49, "Cl14–Si16": 2.48, "Cl15–Si16": 2.58, "Si16–Cl17": 2.09, "Si16–Cl18": 2.15}, "bader_charge_e": -1.37, "bader_charges_e": {"Ti1": 1.48, "C2": -0.15, "C4": -0.14, "C6": -0.11, "C8": -0.14, "C10": -0.12, "Cl12": -0.63, "Cl13": -0.65, "Cl14": -0.67, "Cl15": -0.63, "Si16": 1.51, "Cl17": -0.71, "Cl18": -0.73}, "work_function_eV": {"clean": 4.37, "with_it": 4.44}, "d_band_centre_of_the_bonded_atoms_when_clean_eV": 1.07, "largest_move_of_a_slab_atom_Å": 0.5, "wavenumbers_cm-1": "116i 32 52 55 59 70 74 76 104 107 113 118 128 133 145 156 177 181 203 214 232 242 254 259 269 309 324 352 421 520 585 591 798 805 819 829 832 894 909 1007 1012 1054 1057 1128 1250 1364 1365 1427 1429 3133 3136 3153 3157 3164", "structure_Å": "Ti1 0.00 0.00 2.03; C2 2.09 -0.11 3.18; H3 3.01 0.26 2.73; C4 1.61 -1.45 3.08; H5 2.10 -2.27 2.56; C6 0.42 -1.54 3.84; H7 -0.20 -2.42 3.95; C8 0.14 -0.26 4.39; H9 -0.72 0.01 4.99; C10 1.19 0.62 3.99; H11 1.27 1.67 4.24; Cl12 -2.04 -1.25 2.23; Cl13 -0.98 2.26 2.37; Cl14 2.33 2.64 1.72; Cl15 6.40 5.49 2.31; Si16 4.12 4.31 2.07; Cl17 4.47 3.44 3.94; Cl18 2.76 5.95 2.32; Si(s) -0.76 0.46 -0.64; Ti(s) 1.83 1.25 -0.56; Ti(s) -1.62 -1.87 -0.01; Si(s) 1.03 -1.15 0.00; Ti(s) -0.94 2.89 0.06; Si(s) 1.52 3.77 -0.38; Ti(s) 7.08 5.39 0.03; Si(s) 4.58 4.47 -0.23; Ti(s) 2.47 6.14 -0.53"}}, "notes": ["SiCl4* is taken as it lands from the gas, with no full bond from its Si to the slab. A form with one may be much lower, and may be the one in which it lands on another face.", "Whatever has over nine atoms other than H is in a wider cell than the rest. Each energy is taken against its own cell's clean slab.", "In rev-vdW-DF2, r²SCAN+rVV10, optB88-vdW the top lies below the reactants or the products, so the barrier is only the rise to the higher of those."], "run_times": ["a search for a fragment's poses with the learned potential PET-MAD (134 atoms): 2,296 s on 16 vCPUs (Intel Xeon).", "a search for a step's saddles with the learned potential PET-MAD (138 atoms): 3,045 s on 16 vCPUs (AMD EPYC).", "rev-vdW-DF2 search for a saddle and its ends in our DFT code, with the learned potential PET-MAD choosing the steps, 2 runs (138 atoms): 604 to 3,870 s each on 16 vCPUs (Intel Xeon).", "rev-vdW-DF2 relaxation of a slab in our DFT code (120 atoms): 102 s on 16 vCPUs (AMD EPYC).", "rev-vdW-DF2 single point on a slab in our DFT code, with a search for lower electronic states, 3 runs (120 to 138 atoms): 82 to 942 s each on 16 vCPUs (AMD EPYC, Intel Xeon).", "r²SCAN+rVV10 single point on a slab in our DFT code, with a search for lower electronic states, 2 runs (120 to 138 atoms): 327 to 370 s each on 16 vCPUs (AMD EPYC, Intel Xeon).", "optB88-vdW single point on a slab in our DFT code, with a search for lower electronic states, 2 runs (120 to 138 atoms): 191 to 318 s each on 16 vCPUs (Intel Xeon).", "RPBE single point on a slab in our DFT code, with a search for lower electronic states, 2 runs (120 to 138 atoms): 67 to 102 s each on 16 vCPUs (AMD EPYC, Intel Xeon).", "searches for saddles and their ends with a learned potential, and not DFT (138 atoms): 26 s on one shared H100.", "rev-vdW-DF2 force constants of an adsorbate by finite differences in our DFT code, 3 runs (138 atoms): 1,010 to 1,652 s each on 16 vCPUs (AMD EPYC, Intel Xeon)."]}